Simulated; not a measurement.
{"formula": "MgRuP", "space_group": "P-62m", "property": "Mössbauer parameters", "of": {"nucleus": "99Ru"}, "method": {"name": "r²SCAN", "program": "dft", "known_error": "In our tests its isomer shifts missed 11 measured ones by 0.06 mm/s on average, of a range of 1.9."}, "notes": ["The parameters are for atoms at rest. Velocities are for the γ ray of 89.4 keV. The coupling is eQVzz, for the excited level's tabulated quadrupole moment Q of +231 mb (Stone, IAEA, INDC(NDS)-0833, 2021).", "The isomer shift is against Ru metal, from the density at the nucleus by a straight line that is fitted to the measured shifts of 11 sites. Four of those are complex ions, which we calculated in salts of our own choice. We haven't compared this nucleus's calculated couplings with measured ones."], "caution": "The crystal's structure or ground state is in some doubt; see the notes after the results.", "structure": {"cell": {"a": 6.53, "c": 3.447}, "sites": [["Mg", "3f", 0.4015, 0, 0], ["Ru", "3g", 0.7489, 0, 0.5], ["P", "1a", 0, 0, 0], ["P", "2d", "1/3", "2/3", 0.5]], "relaxed_in": "r²SCAN", "starting_structure": "a calculated one from the Alexandria database"}, "values": {"sites": {"Ru": {"isomer_shift_mm_per_s": -0.49, "quadrupole_coupling_mm_per_s": 0.69, "Vzz_1e21_V_per_m2": 8.87, "asymmetry": 0.44, "Vzz_axis": "along c"}}}, "ground_state": {"method": "r²SCAN", "program": "dft", "energy_above_hull_meV_per_atom": 43, "magnetic_order": "none"}, "notes_on_the_results": {"notes": ["By Löwdin's projections, Ru's d orbitals hold 7.71 electrons, and dxy + dx²−y² − (dxz + dyz)/2 − dz² is −0.06, with z along the axis of Vzz. These counts move charge from anions to cations, so they compare only between sites with like neighbours, and to about 0.03 electron. A positive imbalance makes Vzz more positive, but uneven p orbitals, which aren't counted, often outweigh it.", "The remaining notes are on the crystal's structure and ground state.", "The crystal lies 43 meV per atom above another structure of this formula, one from OQMD in space group Pnma."]}, "run_times": {"this_property": ["r²SCAN single point with electric field gradients (9 atoms, 4,056 k-points): 30 s on 16 vCPUs (Intel Xeon).", "r²SCAN single point with electric field gradients (9 atoms, 1,800 k-points): 73 s on 4 vCPUs (Intel Xeon).", "r²SCAN single point (9 atoms, 896 k-points): 31 s on 4 vCPUs (Intel Xeon).", "Together these used 15 vCPU-minutes."]}}